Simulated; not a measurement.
{"material": "amorphous SiO₂/largely crystalline HfO₂ with an oxide layer of 50% Ba and 50% Mg, at 10.9×10¹⁴ cations/cm²", "family": "thinner and thicker dipole layers between amorphous silica and largely crystalline hafnia", "design": {"dopant": "Ba", "codopant": "Mg", "share": 50, "cations": 12}, "added_cations_1e14_per_cm2": {"Ba": 5.44, "Mg": 5.44}, "method": "Learned potentials made this structure. NEP89 quenched the two films, and PET-MAD relaxed them, and then, with every mass set to 25 u, melted the middle of the stack at 5000 K, held it at 3200 K for 4.5 ps, cooled it to 1400 K in 9 ps and then to 100 K, and relaxed it. r²SCAN at 500 eV (PAW, Γ point, dipole correction) then relaxed it for up to 12 steps, towards 0.12 eV/Å. Atoms tagged 0 stayed where the potentials put them, and those tagged 2 moved as one body. The undoped stacks' and crystalline oxides' values were calculated beforehand in the DFT code, with the same PAW files. A threshold shift is the vacuum step of a blank, which is the same stack with a layer of HfO₂, less this stack's. The blank's layer has as many cations as this one. What HSE06 adds to the blank is taken from a blank with eight. No cell was tested for whether bonds still join the silica to the hafnia.", "check_against_measurements": "At this dose the method failed its check. With La, Al and Y, mean shifts from the blank were 0.37 V off, where predicting no shift gives 0.29, though the three came out in the measured order. From the stack with no layer, which wasn't the check's zero, they were 0.20 V off. The measured values were interpolated or scaled from other doses, and the other elements and quantities are unchecked at this one. No measured shift was compared for Ba. Measured with Mg alone, in other stacks: −0.2 V (Ritzenthaler et al., ICICDT 2015) and −0.5 V (Sato et al., VLSI Symposium 2008), both at unknown doses.", "limits": "There is no silicon channel, gate metal or fixed charge, and the layer was put at the interface by hand. The potentials have no explicit long-range electrostatics. PET-MAD's energies favour large dipoles more than r²SCAN's do, so it probably exaggerates differences between layers. The slab's free faces can set its gap. The melt's height is fixed by an assumed volume for each oxide, which the added thickness mostly repeats.", "note": "This is one small glass. Its step scatters from glass to glass by 0.6 to 1.2 V, depending on the layer, so only the mean of many is a prediction. A state's shares are as the DFT code divides it among the atoms, and another division would give other shares.", "zero_of_the_shifts": "The blank only adds HfO₂ to HfO₂, which should shift nothing, yet its vacuum step lies 0.41 ± 0.05 V from that of the stack with no layer, for an unknown cause. So the zero of these shifts is unsure by about that much, and those from the blank were mostly more negative than the measured ones.", "threshold_shift_of_all_cells_V": {"mean": -1.386, "standard_error": 0.094, "cells": 127, "mean_from_the_stack_with_no_layer": -0.976}, "r2SCAN": {"vacuum_step_hafnia_less_silica_eV": -1.256, "slab_gap_eV": 3.327, "highest_filled_state_shares": {"O": 0.87, "Si": 0.0, "Hf": 0.0, "Mg": 0.02, "Ba": 0.1}, "lowest_empty_state_shares": {"O": 0.4, "Si": 0.0, "Hf": 0.6, "Mg": 0.0, "Ba": 0.01}, "threshold_shift_V": -0.352, "largest_force_left_eV_per_angstrom": 0.099, "dopants": {"Ba": {"effective_coordination_number": 5.64, "oxygen_bond_angstrom": 2.752, "share_of_its_oxygens_on_Si": 0.77, "share_of_its_oxygens_on_Hf": 0.23}, "Mg": {"effective_coordination_number": 4.06, "oxygen_bond_angstrom": 1.988, "share_of_its_oxygens_on_Si": 0.76, "share_of_its_oxygens_on_Hf": 0.24}}, "Si_O_Si_bridges": 39, "oxygens_on_one_Si": 18, "O_O_bonds": 0}, "structure_from_the_learned_potentials": {"cell_angstrom": [10.5, 10.5, 30.0], "elements": "O Si O O O O Si O O O Si O O O Si O O Si O Si O Si O O O Si O Si Si O Si Si O O O O Si O O O O O Si O O O O O Si Si Si Si O O O O O O O O Si O O Si Si Si O O Si O Si O Hf O O O Hf Hf Hf O O O Hf Hf O O O Hf Hf O O Hf O O O O Hf O O Hf Hf Hf O O O O O O Hf O Hf O O O O O Hf O Hf Hf O Hf O Hf O O O O O O Hf O Hf O O O O O Hf Hf O O O O Mg O O O Mg Ba Ba Mg O O O Ba O O Mg O Ba O Ba O Ba O Mg Mg", "tags": "101011110110010110111010100010111101110000100001001010100100000101101100222222211122122112121111122112221122211121212121212121212211221212111211111111111111111111111111", "positions_angstrom": [[1.013, 9.022, 14.275], [9.276, 6.598, 8.762], [1.785, 1.06, 13.506], [2.996, 5.014, 5.045], [9.255, 2.41, 10.146], [8.495, 0.121, 14.46], [0.147, 5.129, 12.579], [9.302, 8.236, 12.289], [1.563, 6.036, 6.776], [8.683, 6.469, 10.284], [1.35, 0.921, 11.926], [9.256, 2.443, 7.33], [2.486, 1.594, 8.77], [9.025, 9.522, 16.812], [8.118, 1.306, 7.219], [7.774, 0.243, 11.078], [3.252, 5.606, 11.398], [5.619, 5.34, 8.316], [4.886, 0.931, 10.194], [3.355, 0.626, 9.747], [9.142, 5.75, 12.814], [3.418, 9.474, 7.299], [0.58, 4.14, 13.731], [8.483, 7.932, 8.244], [5.093, 1.5, 12.79], [4.455, 5.193, 5.748], [5.246, 6.572, 5.386], [1.819, 4.564, 6.113], [1.562, 10.457, 14.79], [4.248, 5.209, 7.406], [6.736, 5.742, 16.372], [0.169, 3.211, 10.2], [1.176, 6.463, 12.715], [0.152, 4.607, 11.028], [0.328, 7.123, 8.709], [6.901, 7.157, 12.324], [9.203, 0.393, 15.906], [4.176, 3.222, 10.837], [0.644, 3.569, 8.617], [4.739, 2.2, 7.462], [10.146, 8.079, 6.334], [4.772, 8.794, 6.723], [8.438, 6.931, 11.869], [6.522, 4.073, 7.797], [7.016, 1.912, 6.185], [3.622, 9.763, 8.902], [6.17, 6.789, 7.844], [6.748, 2.616, 10.843], [5.922, 2.996, 6.706], [5.887, 7.631, 6.471], [7.826, 1.578, 10.192], [8.675, 8.676, 6.818], [0.156, 10.402, 11.833], [8.685, 10.321, 6.867], [1.154, 2.336, 11.16], [0.257, 4.085, 6.01], [2.465, 3.141, 6.634], [5.469, 4.647, 12.455], [2.119, 8.528, 7.152], [7.323, 1.287, 8.633], [10.026, 3.853, 7.463], [3.101, 0.407, 6.566], [5.366, 3.873, 5.446], [4.627, 4.763, 11.139], [0.922, 7.451, 7.215], [5.294, 2.089, 11.326], [3.811, 6.688, 13.761], [9.201, 5.213, 7.863], [2.83, 6.779, 12.481], [5.377, 5.446, 9.875], [3.167, 1.871, 7.314], [7.318, 8.254, 5.98], [9.728, 2.457, 23.425], [8.373, 9.461, 24.886], [3.122, 5.957, 24.896], [8.373, 5.956, 24.887], [9.741, 5.956, 23.418], [7.071, 4.204, 24.525], [9.741, 9.458, 23.417], [9.526, 5.984, 21.255], [1.462, 0.748, 19.275], [6.651, 0.935, 19.701], [1.826, 7.707, 24.526], [7.078, 7.708, 24.517], [1.562, 3.911, 19.138], [8.314, 0.721, 22.935], [5.923, 2.459, 24.954], [0.322, 9.484, 19.593], [8.19, 7.659, 20.739], [3.065, 4.199, 22.944], [1.763, 5.996, 20.653], [1.818, 0.709, 24.533], [9.609, 4.176, 19.232], [4.208, 9.494, 21.258], [7.002, 5.94, 20.908], [9.529, 9.406, 21.252], [5.537, 9.557, 19.506], [0.67, 2.457, 24.955], [5.594, 4.205, 23.141], [5.3, 2.417, 19.327], [2.853, 4.218, 20.748], [4.488, 5.957, 23.423], [0.345, 4.205, 23.142], [5.933, 5.962, 24.945], [3.046, 3.511, 15.981], [9.277, 2.464, 21.267], [3.077, 7.709, 22.941], [5.592, 0.711, 23.141], [4.476, 2.458, 23.432], [1.648, 2.453, 21.233], [2.864, 0.696, 20.828], [4.213, 5.976, 21.267], [5.934, 9.456, 24.947], [4.155, 0.664, 19.262], [5.603, 7.709, 23.129], [5.821, 4.986, 15.264], [7.071, 0.71, 24.524], [6.956, 3.601, 19.595], [4.488, 9.459, 23.425], [0.382, 6.002, 19.082], [3.114, 2.46, 24.914], [2.845, 7.758, 20.771], [8.315, 4.198, 22.936], [8.335, 4.35, 20.82], [0.681, 5.961, 24.949], [9.519, 0.693, 19.379], [3.122, 9.46, 24.897], [4.226, 2.467, 21.215], [0.344, 0.712, 23.142], [3.063, 0.721, 22.946], [5.489, 6.084, 19.575], [4.297, 7.749, 19.333], [1.82, 4.204, 24.532], [8.365, 2.459, 24.904], [1.652, 8.017, 19.016], [0.355, 7.708, 23.132], [8.017, 4.911, 16.858], [8.328, 7.709, 22.932], [8.206, 0.538, 20.856], [0.317, 2.411, 19.77], [1.665, 9.464, 21.108], [0.68, 9.454, 24.948], [0.708, 6.075, 17.203], [6.868, 7.73, 19.111], [7.373, 8.576, 17.31], [5.717, 2.646, 17.386], [8.68, 1.757, 16.636], [7.148, 7.237, 15.895], [7.698, 3.144, 17.579], [3.206, 3.477, 13.61], [3.272, 7.967, 16.687], [0.801, 8.568, 12.323], [7.024, 9.36, 20.997], [2.765, 8.23, 11.831], [0.368, 0.659, 15.71], [9.749, 7.319, 15.29], [9.61, 7.705, 19.258], [5.537, 5.825, 17.556], [4.591, 4.17, 16.787], [4.289, 4.297, 19.275], [5.31, 9.033, 11.335], [2.633, 0.312, 11.13], [5.449, 0.852, 15.482], [5.715, 9.588, 17.515], [0.608, 3.506, 16.247], [2.958, 10.287, 15.571], [8.864, 10.177, 12.578], [5.761, 6.076, 13.641]]}, "structure_after_r2SCAN": {"cell_angstrom": [10.5, 10.5, 30.0], "elements": "O Si O O O O Si O O O Si O O O Si O O Si O Si O Si O O O Si O Si Si O Si Si O O O O Si O O O O O Si O O O O O Si Si Si Si O O O O O O O O Si O O Si Si Si O O Si O Si O Hf O O O Hf Hf Hf O O O Hf Hf O O O Hf Hf O O Hf O O O O Hf O O Hf Hf Hf O O O O O O Hf O Hf O O O O O Hf O Hf Hf O Hf O Hf O O O O O O Hf O Hf O O O O O Hf Hf O O O O Mg O O O Mg Ba Ba Mg O O O Ba O O Mg O Ba O Ba O Ba O Mg Mg", "tags": "101011110110010110111010100010111101110000100001001010100100000101101100222222211122122112121111122112221122211121212121212121212211221212111211111111111111111111111111", "positions_angstrom": [[1.05, 8.973, 14.136], [9.276, 6.598, 8.762], [1.763, 1.032, 13.434], [2.996, 5.014, 5.045], [9.279, 2.357, 10.137], [8.506, 0.07, 14.352], [0.116, 5.117, 12.516], [9.301, 8.207, 12.2], [1.563, 6.036, 6.776], [8.655, 6.429, 10.25], [1.353, 0.898, 11.858], [9.256, 2.443, 7.33], [2.486, 1.594, 8.77], [9.065, 9.477, 16.685], [8.118, 1.306, 7.219], [7.745, 0.216, 11.043], [3.176, 5.531, 11.33], [5.619, 5.34, 8.316], [4.92, 0.929, 10.137], [3.378, 0.636, 9.729], [9.111, 5.732, 12.764], [3.418, 9.474, 7.299], [0.558, 4.112, 13.642], [8.483, 7.932, 8.244], [5.072, 1.522, 12.709], [4.455, 5.193, 5.748], [5.246, 6.572, 5.386], [1.819, 4.564, 6.113], [1.584, 10.402, 14.681], [4.248, 5.209, 7.406], [6.773, 5.696, 16.117], [0.171, 3.19, 10.18], [1.148, 6.446, 12.652], [0.115, 4.601, 10.97], [0.328, 7.123, 8.709], [6.876, 7.149, 12.223], [9.23, 0.348, 15.782], [4.193, 3.208, 10.701], [0.644, 3.569, 8.617], [4.739, 2.2, 7.462], [10.146, 8.079, 6.334], [4.772, 8.794, 6.723], [8.418, 6.913, 11.814], [6.522, 4.073, 7.797], [7.016, 1.912, 6.185], [3.622, 9.763, 8.902], [6.17, 6.789, 7.844], [6.782, 2.625, 10.819], [5.922, 2.996, 6.706], [5.887, 7.631, 6.471], [7.836, 1.56, 10.181], [8.675, 8.676, 6.818], [0.165, 10.377, 11.707], [8.685, 10.321, 6.867], [1.174, 2.338, 11.138], [0.257, 4.085, 6.01], [2.465, 3.141, 6.634], [5.416, 4.615, 12.377], [2.119, 8.528, 7.152], [7.323, 1.287, 8.633], [10.026, 3.853, 7.463], [3.101, 0.407, 6.566], [5.366, 3.873, 5.446], [4.581, 4.746, 11.064], [0.922, 7.451, 7.215], [5.313, 2.102, 11.251], [3.79, 6.694, 13.648], [9.201, 5.213, 7.863], [2.795, 6.749, 12.375], [5.357, 5.494, 9.863], [3.167, 1.871, 7.314], [7.318, 8.254, 5.98], [9.748, 2.444, 23.11], [8.393, 9.448, 24.57], [3.143, 5.944, 24.58], [8.393, 5.944, 24.572], [9.761, 5.943, 23.103], [7.092, 4.192, 24.209], [9.761, 9.446, 23.101], [9.571, 5.962, 20.94], [1.492, 0.748, 18.961], [6.671, 0.93, 19.42], [1.846, 7.694, 24.21], [7.098, 7.695, 24.201], [1.577, 3.919, 18.875], [8.335, 0.708, 22.62], [5.943, 2.446, 24.638], [0.342, 9.466, 19.263], [8.23, 7.643, 20.425], [3.085, 4.187, 22.629], [1.802, 5.991, 20.376], [1.838, 0.696, 24.217], [9.62, 4.152, 18.92], [4.234, 9.487, 20.947], [7.046, 5.93, 20.63], [9.558, 9.387, 20.936], [5.566, 9.544, 19.21], [0.691, 2.444, 24.64], [5.614, 4.192, 22.825], [5.321, 2.401, 19.035], [2.885, 4.207, 20.446], [4.509, 5.945, 23.108], [0.365, 4.192, 22.827], [5.953, 5.95, 24.63], [3.068, 3.413, 15.823], [9.308, 2.449, 20.962], [3.097, 7.697, 22.626], [5.613, 0.698, 22.825], [4.496, 2.446, 23.117], [1.673, 2.432, 20.937], [2.885, 0.682, 20.508], [4.246, 5.954, 20.965], [5.954, 9.443, 24.631], [4.18, 0.654, 18.947], [5.624, 7.696, 22.814], [5.853, 4.892, 15.057], [7.092, 0.697, 24.209], [6.959, 3.598, 19.341], [4.508, 9.446, 23.109], [0.42, 5.969, 18.825], [3.134, 2.447, 24.598], [2.871, 7.755, 20.456], [8.336, 4.186, 22.621], [8.367, 4.337, 20.518], [0.702, 5.948, 24.634], [9.55, 0.674, 19.089], [3.142, 9.448, 24.582], [4.249, 2.458, 20.909], [0.365, 0.699, 22.826], [3.084, 0.708, 22.631], [5.53, 6.066, 19.302], [4.332, 7.726, 19.037], [1.84, 4.192, 24.216], [8.385, 2.446, 24.589], [1.684, 7.993, 18.711], [0.375, 7.695, 22.817], [8.082, 4.917, 16.609], [8.348, 7.697, 22.616], [8.236, 0.52, 20.546], [0.346, 2.39, 19.487], [1.687, 9.456, 20.781], [0.701, 9.442, 24.633], [0.772, 6.022, 16.951], [6.9, 7.696, 18.821], [7.369, 8.522, 17.013], [5.776, 2.651, 17.123], [8.746, 1.738, 16.474], [7.138, 7.189, 15.585], [7.748, 3.147, 17.345], [3.174, 3.422, 13.474], [3.314, 7.864, 16.39], [0.796, 8.538, 12.186], [7.057, 9.34, 20.678], [2.738, 8.174, 11.67], [0.396, 0.585, 15.605], [9.802, 7.256, 15.147], [9.647, 7.67, 18.957], [5.587, 5.814, 17.299], [4.602, 4.158, 16.579], [4.302, 4.285, 18.961], [5.302, 9.006, 11.224], [2.669, 0.307, 11.112], [5.433, 0.854, 15.31], [5.732, 9.545, 17.226], [0.609, 3.433, 16.097], [2.986, 10.229, 15.434], [8.882, 10.137, 12.49], [5.758, 6.073, 13.515]]}, "run_times": ["melt and quench of 2 cells with the learned potential PET-MAD, 64 runs (168 atoms): 2,081 to 5,093 s each on 4 vCPUs (AMD EPYC, Intel Xeon).", "r²SCAN relaxation, 127 runs (168 atoms): 87 to 958 s each on 16 vCPUs (AMD EPYC, Intel Xeon).", "HSE06 single point, 4 runs (168 atoms): 447 to 773 s each on 16 vCPUs (AMD EPYC, Intel Xeon)."]}